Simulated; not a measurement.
{"film": "amorphous Ga–Zn oxide (Ga:Zn = 1:1)", "defect": "one added F", "series": "Added F atoms in amorphous Ga–Zn oxide (Ga:Zn = 1:1), from site to site", "method": "Plane-wave PAW DFT in our DFT code, at the one k-point (¼, ¼, ¼) and at the film's own fixed lattice. r²SCAN found the structures, with the middle of a smooth cutoff at 330 eV in the searches and then at 540 eV. HSE06, DD-PBE0 and HISS are single points at those structures, at 510 eV. DD-PBE0 has 1/ε∞ = 0.306 of exact exchange, by the film's calculated ε∞, and HISS is a double range-separated hybrid. An even number of electrons was relaxed without spin, and then tested for a lower magnetic state in r²SCAN, but not in the hybrids. \"HSE06, relaxed\" is no single point, but has each structure converged again in HSE06. At each charge DFT relaxed starting structures about the site. Where a first round of those gave a form of the wanted sort, with an even number of electrons, a learned potential proposed more. The lowest form of that sort was taken, which needn't be the lowest in the cell. Where hops were searched, it then settled, step by step, into any lower minimum that it reaches with its charge kept, either over less than 0.2 eV or, if that minimum is no hop away, by a way no higher than its lowest hop. The film wasn't annealed about it. Only the ion F⁻ was searched, between the film's atoms or in the place of an O that it pushes out. The first starts lay within about 3.5 Å of the chosen O, and were followed wherever they relaxed to. A formation energy has the Fermi level at the same method's conduction edge, counts F from ½F₂ at rest, and has Kumagai and Oba's correction for a charge's images. The edges are from a 2×2×2 mesh through Γ. Electrons that spread over more than a quarter of the atoms are the band's, and give no value. Atoms' charges and spins, lengths and harmonic wavenumbers are r²SCAN's, the last with all but the defect's own atoms held. A free energy adds the ideal gases, those atoms' modes and an O₂'s spin states, less the chosen O's three modes for each O of the film that those atoms include or replace, and no other change in the film's vibrations or edges. To see whether the glass itself had relaxed, each of r²SCAN's forms was undone and relaxed, which can miss a gain. A form one hop away wasn't, and may include one. It's the end of a hop that was recorded, and others may end lower. In, Ga and Zn count as bonded to O, F or N within 2.65, 2.35 and 2.5 Å, and to Cl within 0.35 more. Two anions are bonded within 2.1 Å, or 2.3 with Cl. A metal's count of O leaves out an added O₂. Its bond to O is broken or made if it passes that length by 0.15 Å on both sides. Coordinates are in Å from the middle of the defect's anions, or from the O that has most of a lone hole, as are a form's distances to the chosen site and to other forms. The film's change leaves out any atom that is added or taken out, with its bonds.", "film's_making": "The film is modelled by 8 cubic, periodic and stoichiometric cells of 162 atoms, with no surface and no hydrogen of their own. A learned potential cooled each from a melt, at 10 K/ps from 1,900 to 700 K, at no pressure. r²SCAN relaxed the cells to zero pressure, though a cube keeps a shear stress of about 1 GPa, and aged them: it put a vacancy (neutral, and +2) or a proton at each O, or a hydride beside each metal atom, relaxed, undid that and relaxed again, and kept any form that was over 0.04 eV lower with no O–O or metal–metal bond. A wider search can still find lower ones. A sputtered or ALD film isn't made so, and its structure may differ.", "known_errors": "At 30 sites of ten such defects in three compositions, r²SCAN's search was repeated with up to twice the starts and other random shakes. Of their 55 forms, 51 kept their energy within 0.05 eV. The other four differed by 0.3 to 0.5 eV (20 to 35% of r²SCAN's mean gap), two each way, so a search can miss a lower form. In cells four times as large, relaxed again in r²SCAN at the lower cutoff and with no new search, 55 formation energies moved by 0.13 eV, and 39 levels by 0.12 (root mean squares; both about 9% of that gap). Those of charged added O, of two holes and of two trapped electrons moved by up to 0.5. At the same structures, 16 r²SCAN levels differed in VASP by 0.04 eV, and 47 formation energies by 0.08 (root mean squares; 3 and 6% of that gap).", "lab_check": "No energy or level of this defect in an amorphous film was compared with a measurement, so those and their trends with composition are unchecked. In crystals, the enthalpies of making ZnF₂ and GaF₃ from their metals' oxides and F₂, with O₂ given off, were compared with measured ones, at 298 K and with r²SCAN's harmonic modes. HSE06's were 2.5% off (0.05 eV for each F; a root mean square), within our bar of 0.2 eV, r²SCAN's and DD-PBE0's 3%, and HISS's 6%. HSE06's gap of amorphous InGaZnO₄ is 21% under measured ones, and DD-PBE0's and HISS's are 8 to 9% over.", "cell": {"atoms": "Ga36 Zn36 O90", "side_Å": 12.69, "film's_density_g/cm³": 5.17}, "site": "cell 7, site 87, an O that was chosen at random, apart from its cell's others", "cell's_gap_eV": {"r²SCAN": 1.85, "HSE06": 3.09, "DD-PBE0": 4.35, "HISS": 3.98, "HSE06, relaxed": 3.12}, "calculated_static_permittivity_in_the_correction": 10.8, "charges": [{"charge": "−1", "starting_structures": "45", "it_is": "a fluoride ion", "its_anions": [{"atom": "F", "its_metals_(and_how_many_O_each_has)": "Ga at 1.88 Å (4 O), Zn at 2.15 Å (4 O)", "Bader_charge_e": -0.8}], "from_the_chosen_site_Å": 4.64, "film's_change": {"furthest_move": "O by 0.37 Å"}, "atoms_within_3.5_Å_xyz": "F 0.00 0.00 0.00; Ga -0.79 -1.64 0.47; Zn 1.19 0.74 -1.63; O -1.40 -0.66 2.01; O 0.56 -2.43 -0.91; O 1.00 1.93 1.58; O -0.06 -0.34 -2.68; O 2.69 0.33 -0.35; Zn 2.22 -1.66 -0.16; Zn -0.24 0.89 2.62; Ga 2.30 0.65 1.46; O 2.06 -1.21 1.72; O -2.21 -1.89 -0.69; O 0.58 2.60 -1.56; Zn 0.16 3.08 0.30; Ga 0.39 -2.09 -2.72", "its_own_atoms'_wavenumbers_cm⁻¹": [452, 296, 170], "formation_energy_eV": {"r²SCAN": -3.78, "HSE06": -3.83, "DD-PBE0": -4.45, "HISS": -4.48, "HSE06, relaxed": -3.84}, "of_which_the_images'_correction_in_r²SCAN_eV": 0.13, "to_add_for_a_free_energy_eV": {"against": "1 bar of F₂", "100 °C": 0.33, "250 °C": 0.45}}], "note_on_the_runs": "A run of rough relaxations has up to four, with the time of all and the steps of the longest.", "run_times": ["rough r²SCAN relaxations of a search, in our DFT code, 13 runs (162 to 163 atoms): 100 to 1,146 s each on 4 vCPUs (AMD EPYC, Intel Xeon).", "relaxations with a learned potential, and not DFT (163 atoms): 6 s on one shared H100.", "r²SCAN relaxation and single point, in our DFT code (163 atoms): 649 s on 8 vCPUs (Intel Xeon).", "single points in HSE06, DD-PBE0, HISS, with the search for lower states, in our DFT code (163 atoms): 37 s on one H100.", "HSE06 relaxation and single point, in our DFT code (163 atoms): 21 s on one H100.", "r²SCAN force constants by finite differences, in our DFT code, 2 runs (162 to 163 atoms): 200 to 397 s each on 8 vCPUs (AMD EPYC, Intel Xeon).", "the molecule F₂ in each method, with its modes, in our DFT code (2 atoms): 326 s on 8 vCPUs (Intel Xeon).", "rough r²SCAN relaxations of a search, in our DFT code (162 atoms): 8 s on one H200.", "r²SCAN relaxation and single point, in our DFT code (162 atoms): 11 s on one H200.", "single points in HSE06, DD-PBE0, HISS, with the search for lower states, in our DFT code (162 atoms): 34 s on one H200.", "HSE06 relaxation and single point, in our DFT code (162 atoms): 17 s on one H200.", "single points in r²SCAN, HSE06, DD-PBE0, HISS, with the search for lower states, in our DFT code (162 atoms): 113 s on one H200.", "single points in HSE06, with the search for lower states, in our DFT code (162 atoms): 30 s on one H200."]}